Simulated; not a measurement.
{"formula": "Cs3NaAg2Bi2", "space_group": "Pm", "property": "refractive index and optical absorption", "method": {"name": "r²SCAN with spin–orbit coupling, by independent particles, with the shift that would give HSE06's gap without the coupling, and without excitons, local fields or phonons", "program": "dft", "known_error": "In our tests it missed 15 measured gaps of compounds of Tl, Pb or Bi by 0.4 eV on average, mostly too low, and eight refractive indices were 4% too high."}, "notes": ["Each transition is smeared by 0.1 eV, which limits how well an onset is placed.", "The remaining notes are on the crystal's structure and ground state.", "With spin–orbit coupling a gap in r²SCAN+rVV10 is usually too narrow, so it needn't be nearer the real one than the gap without."], "caution": "The crystal's structure or ground state is in some doubt; see the notes after the results.", "values": {"refractive_index_at_long_wavelengths": 2.95, "electronic_permittivity": 8.73, "refractive_index_at_589_nm": 3.56, "refractive_index_at_589_nm_by_polarisation": {"at 16° from a": 2.92, "at 29° from c": 3.89, "along b": 3.8}, "birefringence_at_long_wavelengths": 0.466, "birefringence_at_589_nm": 0.974, "abbe_number": null, "onset_of_direct_absorption_at_1_per_μm_eV": 1.22, "onset_above_band_gap_eV": 0.35, "onset_of_direct_absorption_at_10_per_μm_eV": 1.68, "direct_absorption_at_589_nm_per_μm": 33, "efficiency_of_an_ideal_solar_cell_0.5_μm_thick_by_direct_absorption_percent": 22.0}, "structure": {"cell": {"a": 6.752, "b": 6.307, "c": 7.613, "beta": 103.29}, "sites": [["Cs", "1a", 0, 0, 0], ["Cs", "1a", 0.3778, 0, 0.6807], ["Cs", "1b", 0.126, 0.5, 0.3522], ["Na", "1b", 0.7357, 0.5, 0.6438], ["Ag", "2c", 0.5721, 0.2344, 0.2018], ["Bi", "1a", 0.8252, 0, 0.4727], ["Bi", "1b", 0.3874, 0.5, 0.9246]], "relaxed_in": "r²SCAN+rVV10", "starting_structure": "a calculated one from the Open Quantum Materials Database"}, "ground_state": {"method": "r²SCAN+rVV10", "program": "dft", "energy_above_hull_meV_per_atom": 46, "magnetic_order": "none"}, "notes_on_the_results": {"notes": ["Every transition is moved up by 0.13 eV, which without the coupling would make the least direct gap 1.27 eV, as in HSE06. The coupling narrows r²SCAN's least direct gap by 0.23 eV, to 0.91 eV, which the shift makes 1.04 eV. It narrows r²SCAN's band gap by 0.33 eV, and the same change turns the 1.20 eV in HSE06 into 0.87 eV.", "Some polarisation reaches 1 per μm at 1.15 eV, and at 1.31 eV all of them do, a spread of 0.16 eV. The first polarisation lies along b and the last nearly perpendicular to the ab plane, 90° apart.", "Up to 8 eV, the mean ε₂, smoothed by 0.1 eV, has a peak of 11 at 2.6 eV.", "Light of 589 nm lies above the direct gap, so the index there is the real part of a complex one, which we haven't tested and which can change fast with the wavelength. The mean index doesn't rise from 656 nm to 486, where it is 3.86 and 3.04, so it has no Abbe number.", "Sunlight (AM1.5G) offers 52.1 mA/cm² above the band gap of 0.87 eV, of which a film 500 nm thick on a mirror, with no reflection at its front, absorbs 41.3 by direct transitions. With only the radiative loss of a perfect absorber with that gap, a film's efficiency would be 22.0%.", "Without the coupling, by the same functional and shift, absorption would reach 1 per μm at 1.54 eV, which is 0.34 eV above its band gap of 1.20 eV; at 589 nm the absorption would be 25 per μm and the index 4.12; a film's efficiency would be 25.2%.", "The remaining notes are on the crystal's structure and ground state.", "At its size, the gap in r²SCAN+rVV10 is typically 20 to 40% too narrow, by our tests, and can be under half the real one."]}, "run_times": {"this_property": ["r²SCAN single point, 2 runs (8 atoms): 20 s (30 k-points) and 38 s (120 k-points) on 4 vCPUs (Intel Xeon).", "r²SCAN single point with band energies (8 atoms, 30 k-points, bands at 88 k-points): 16 s on 16 vCPUs (Intel Xeon).", "r²SCAN single point with band energies, 2 runs (8 atoms, 30 k-points): 14 s (bands at 9 k-points) and 27 s (bands at 39 k-points) on 4 vCPUs (Intel Xeon).", "HSE06 single point with band energies (8 atoms, 54 k-points, bands at 9 k-points): 48 s on 16 vCPUs (Intel Xeon).", "r²SCAN+SOC single point with band energies (8 atoms, 30 k-points, with a search for the band edges over many further k-points): 17 s on 16 vCPUs (Intel Xeon).", "r²SCAN+SOC single point with independent-particle optics (8 atoms, 120 k-points, 960-point k-mesh for the optics, 212 bands): 12 min on 16 vCPUs (Intel Xeon).", "r²SCAN single point with independent-particle optics (8 atoms, 120 k-points, 960-point k-mesh for the optics, 106 bands): 2.2 min on 16 vCPUs (Intel Xeon).", "r²SCAN single point with independent-particle optics (8 atoms, 60 k-points, 30-point k-mesh for the optics, 106 bands, k·p interpolation between the k-points): 80 s on 4 vCPUs (Intel Xeon).", "Together these used 4.3 vCPU-hours."]}}